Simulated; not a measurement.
{"material": "amorphous SiO₂/largely crystalline HfO₂ with an oxide layer of 75% Ca and 25% Ti", "family": "dipole layers between amorphous silica and largely crystalline hafnia", "design": {"dopant": "Ti", "codopant": "Ca", "share": 75}, "added_cations_1e14_per_cm2": {"Ca": 5.44, "Ti": 1.81}, "method": "Learned potentials made this structure. NEP89 quenched the two films, and PET-MAD relaxed them, and then, with every mass set to 25 u, melted the middle of the stack at 5000 K, held it at 3200 K for 4.5 ps, cooled it to 1400 K in 9 ps and then to 100 K, and relaxed it. r²SCAN at 500 eV (PAW, Γ point, dipole correction) then relaxed it for up to 12 steps, towards 0.12 eV/Å. Atoms tagged 0 stayed where the potentials put them, and those tagged 2 moved as one body. The undoped stacks' and crystalline oxides' values were calculated beforehand in the DFT code, with the same PAW files. A threshold shift is the vacuum step of a blank, which is the same stack with a layer of HfO₂, less this stack's.", "check_against_measurements": "This method missed its check: for six elements, differences between mean shifts were 0.32 V off, where 0.25 was allowed and predicting no change gives 0.44. That supports a large change's direction, and not its size. The other quantities are unchecked. No measured shift was compared for Ca. Measured with Ti alone, in other stacks: about +0.25 V for 1 nm of its oxide (Maeng et al., Applied Physics Letters 96, 082905, 2010).", "limits": "There is no silicon channel, gate metal or fixed charge, and the layer was put at the interface by hand. The potentials have no explicit long-range electrostatics. PET-MAD's energies favour large dipoles more than r²SCAN's do, so it probably exaggerates differences between layers. The slab's free faces can set its gap. The melt's height is fixed by an assumed volume for each oxide, which the added thickness mostly repeats.", "note": "This is one small glass. Its step scatters from glass to glass by 0.6 to 1.2 V, depending on the layer, so only the mean of many is a prediction. A state's shares are as the DFT code divides it among the atoms, and another division would give other shares.", "zero_of_the_shifts": "The blank only adds HfO₂ to HfO₂, which should shift nothing, yet its vacuum step lies 0.26 ± 0.05 V from that of the stack with no layer, for an unknown cause. So the zero of these shifts is unsure by about that much, and those from the blank were mostly more negative than the measured ones.", "threshold_shift_of_all_cells_V": {"mean": -0.563, "standard_error": 0.072, "cells": 128, "mean_from_the_stack_with_no_layer": -0.298}, "r2SCAN": {"vacuum_step_hafnia_less_silica_eV": -1.56, "slab_gap_eV": 3.556, "highest_filled_state_shares": {"O": 0.95, "Si": 0.03, "Hf": 0.0, "Ca": 0.02, "Ti": 0.0}, "lowest_empty_state_shares": {"O": 0.22, "Si": 0.0, "Hf": 0.04, "Ca": 0.01, "Ti": 0.72}, "threshold_shift_V": -0.116, "largest_force_left_eV_per_angstrom": 0.175, "dopants": {"Ca": {"effective_coordination_number": 4.42, "oxygen_bond_angstrom": 2.326, "share_of_its_oxygens_on_Si": 0.63, "share_of_its_oxygens_on_Hf": 0.42}, "Ti": {"effective_coordination_number": 3.97, "oxygen_bond_angstrom": 1.815, "share_of_its_oxygens_on_Si": 0.38, "share_of_its_oxygens_on_Hf": 0.5}}, "Si_O_Si_bridges": 41, "oxygens_on_one_Si": 14, "O_O_bonds": 0}, "structure_from_the_learned_potentials": {"cell_angstrom": [10.5, 10.5, 29.0], "elements": "O O O O Si O O Si Si Si O O Si O O O O Si Si O O O O O Si Si O Si O O O O O Si Si Si O Si Si Si Si O O O O O O Si O O O O O O O O O O Si Si Si O O Si O O Si O O O Si O O O Hf O O Hf O O O Hf O O Hf O Hf Hf O O O O Hf Hf Hf O O O Hf Hf O O O O O O O Hf Hf Hf Hf O O Hf Hf O O O O Hf O O Hf Hf O Hf O Hf O O O Hf O O O O O O Hf O O O O O Ca O Ca Ti Ca O Ca Ca O O Ti O O Ca O O O O", "tags": "010010111110011101101110100110101000000001110010011010100001000001101110212112121222212221121112211222222211111112221111121121121212121222221211111111111111111111", "positions_angstrom": [[6.782, 2.084, 7.614], [0.133, 7.632, 10.241], [2.41, 1.189, 8.411], [6.141, 0.869, 5.374], [1.235, 8.65, 10.881], [6.708, 7.78, 6.643], [4.155, 7.727, 13.739], [0.384, 3.224, 11.188], [9.952, 4.903, 9.847], [6.789, 6.416, 14.861], [0.827, 4.248, 14.893], [4.824, 8.987, 5.495], [7.979, 6.825, 7.061], [2.456, 5.912, 16.13], [4.757, 5.662, 10.349], [3.429, 4.211, 14.28], [10.348, 5.186, 8.296], [2.851, 1.968, 9.795], [9.042, 7.489, 9.932], [9.706, 1.882, 8.017], [0.787, 4.797, 10.833], [8.652, 10.402, 13.028], [8.79, 5.939, 10.351], [5.014, 4.557, 7.811], [5.245, 1.139, 11.346], [10.426, 5.354, 6.681], [1.465, 5.712, 6.229], [0.278, 2.817, 14.354], [1.971, 9.276, 9.582], [2.702, 5.34, 8.507], [9.495, 3.379, 10.283], [10.083, 3.88, 6.124], [1.1, 1.558, 14.839], [9.359, 0.531, 8.851], [7.016, 2.098, 6.001], [4.957, 0.007, 6.102], [5.346, 5.989, 5.553], [6.513, 0.741, 8.471], [1.21, 9.049, 8.135], [5.143, 7.518, 6.162], [9.977, 2.309, 6.47], [8.38, 8.633, 10.933], [0.282, 9.58, 11.861], [0.121, 2.879, 12.723], [9.336, 6.486, 6.185], [7.905, 10.429, 8.49], [1.436, 2.196, 10.562], [2.366, 6.455, 7.38], [0.948, 1.643, 6.135], [5.735, 10.43, 12.301], [6.133, 1.115, 9.966], [7.331, 5.355, 7.25], [2.373, 8.111, 11.849], [8.602, 1.874, 5.661], [3.695, 3.338, 9.647], [1.222, 7.476, 7.925], [6.362, 3.542, 5.601], [3.753, 7.246, 7.026], [2.174, 0.802, 6.815], [2.575, 7.742, 13.421], [5.979, 4.816, 6.531], [10.334, 9.829, 8.41], [5.356, 10.391, 7.7], [4.13, 4.898, 9.128], [1.809, 9.721, 6.787], [3.706, 1.011, 10.794], [2.181, 5.139, 14.704], [3.577, 0.885, 5.995], [9.308, 0.65, 10.473], [1.937, 6.24, 13.543], [9.19, 9.97, 11.594], [8.545, 7.534, 8.38], [7.607, 5.564, 21.799], [8.166, 3.99, 17.624], [2.355, 6.683, 22.096], [2.308, 6.955, 19.909], [2.418, 4.194, 19.677], [9.357, 1.431, 22.097], [0.802, 9.684, 17.888], [7.605, 8.09, 21.607], [7.628, 6.597, 18.157], [4.105, 4.099, 23.196], [4.097, 2.842, 21.613], [5.856, 8.055, 23.559], [2.355, 1.434, 22.097], [8.146, 5.582, 15.302], [5.858, 6.681, 22.091], [4.105, 9.348, 23.194], [2.358, 5.249, 23.626], [0.719, 1.684, 17.991], [9.084, 10.257, 16.147], [0.602, 8.089, 21.61], [7.544, 8.184, 19.476], [2.376, 0.398, 18.379], [4.174, 3.099, 19.444], [5.859, 5.247, 23.619], [0.604, 2.84, 21.615], [7.05, 9.125, 17.647], [5.795, 0.349, 18.165], [5.857, 1.432, 22.096], [9.356, 2.804, 23.567], [2.353, 8.056, 23.565], [5.856, 10.496, 23.622], [2.357, 10.498, 23.623], [4.105, 0.317, 21.804], [7.605, 2.839, 21.612], [6.023, 4.176, 19.388], [9.422, 5.591, 18.411], [7.687, 2.9, 19.439], [0.644, 3.074, 19.503], [4.069, 8.362, 19.546], [4.025, 6.991, 18.051], [9.231, 9.418, 19.35], [0.606, 9.345, 23.194], [7.606, 9.344, 23.192], [9.357, 10.494, 23.624], [0.52, 6.912, 18.037], [2.365, 9.506, 19.842], [5.782, 6.945, 19.91], [9.582, 0.428, 18.044], [9.359, 6.974, 19.988], [7.607, 0.315, 21.805], [2.266, 5.644, 18.167], [5.69, 5.781, 18.112], [9.355, 8.053, 23.562], [0.598, 8.313, 19.466], [0.582, 4.426, 17.957], [7.608, 4.098, 23.192], [5.826, 1.69, 19.882], [9.355, 5.247, 23.621], [4.104, 1.702, 17.882], [0.607, 4.096, 23.199], [2.419, 1.693, 19.948], [5.855, 2.807, 23.564], [6.485, 3.154, 15.296], [0.607, 0.313, 21.804], [0.608, 5.562, 21.805], [2.355, 2.806, 23.569], [9.358, 6.68, 22.092], [4.097, 8.092, 21.61], [9.438, 1.668, 19.888], [4.105, 5.566, 21.804], [7.642, 1.333, 18.074], [3.988, 9.658, 17.816], [4.324, 3.051, 15.873], [6.325, 6.029, 13.392], [4.831, 4.631, 12.366], [7.415, 9.527, 15.924], [5.939, 8.215, 12.522], [4.091, 4.408, 17.79], [3.775, 7.941, 15.95], [0.239, 10.112, 14.364], [5.729, 6.201, 16.108], [1.921, 8.691, 14.55], [8.026, 3.818, 15.757], [6.142, 0.274, 15.909], [9.345, 4.212, 19.856], [7.068, 1.49, 13.592], [9.185, 2.723, 14.855], [7.101, 8.066, 14.816], [5.822, 9.497, 19.716], [5.57, 2.488, 12.196]]}, "structure_after_r2SCAN": {"cell_angstrom": [10.5, 10.5, 29.0], "elements": "O O O O Si O O Si Si Si O O Si O O O O Si Si O O O O O Si Si O Si O O O O O Si Si Si O Si Si Si Si O O O O O O Si O O O O O O O O O O Si Si Si O O Si O O Si O O O Si O O O Hf O O Hf O O O Hf O O Hf O Hf Hf O O O O Hf Hf Hf O O O Hf Hf O O O O O O O Hf Hf Hf Hf O O Hf Hf O O O O Hf O O Hf Hf O Hf O Hf O O O Hf O O O O O O Hf O O O O O Ca O Ca Ti Ca O Ca Ca O O Ti O O Ca O O O O", "tags": "010010111110011101101110100110101000000001110010011010100001000001101110212112121222212221121112211222222211111112221111121121121212121222221211111111111111111111", "positions_angstrom": [[6.782, 2.084, 7.614], [0.18, 7.542, 10.189], [2.41, 1.189, 8.411], [6.141, 0.869, 5.374], [1.294, 8.552, 10.807], [6.708, 7.78, 6.643], [4.256, 7.13, 13.364], [0.324, 3.159, 11.146], [9.924, 4.859, 9.831], [7.06, 5.944, 14.395], [0.928, 4.0, 14.727], [4.824, 8.987, 5.495], [7.979, 6.825, 7.061], [2.725, 5.595, 15.791], [4.79, 5.731, 10.307], [3.438, 3.96, 13.841], [10.348, 5.186, 8.296], [2.847, 1.955, 9.789], [9.087, 7.438, 9.901], [9.706, 1.882, 8.017], [0.727, 4.741, 10.847], [8.736, 10.19, 13.027], [8.772, 5.905, 10.323], [5.014, 4.557, 7.811], [5.153, 0.805, 11.266], [10.426, 5.354, 6.681], [1.465, 5.712, 6.229], [0.456, 2.537, 14.221], [2.011, 9.256, 9.546], [2.702, 5.34, 8.507], [9.452, 3.332, 10.222], [10.083, 3.88, 6.124], [1.504, 1.371, 14.502], [9.359, 0.531, 8.851], [7.016, 2.098, 6.001], [4.957, 0.007, 6.102], [5.346, 5.989, 5.553], [6.513, 0.741, 8.471], [1.21, 9.049, 8.135], [5.143, 7.518, 6.162], [9.977, 2.309, 6.47], [8.444, 8.583, 10.874], [0.365, 9.477, 11.801], [0.036, 2.698, 12.64], [9.336, 6.486, 6.185], [7.905, 10.429, 8.49], [1.43, 2.198, 10.515], [2.366, 6.455, 7.38], [0.948, 1.643, 6.135], [5.621, 9.926, 11.95], [6.087, 1.124, 9.95], [7.331, 5.355, 7.25], [2.46, 7.926, 11.676], [8.602, 1.874, 5.661], [3.727, 3.35, 9.742], [1.222, 7.476, 7.925], [6.362, 3.542, 5.601], [3.753, 7.246, 7.026], [2.174, 0.802, 6.815], [2.688, 7.438, 13.214], [5.979, 4.816, 6.531], [10.334, 9.829, 8.41], [5.356, 10.391, 7.7], [4.13, 4.898, 9.128], [1.809, 9.721, 6.787], [3.627, 0.877, 10.701], [2.248, 4.893, 14.397], [3.577, 0.885, 5.995], [9.346, 0.597, 10.485], [1.824, 6.062, 13.359], [9.257, 9.87, 11.566], [8.545, 7.534, 8.38], [7.897, 5.061, 21.371], [8.209, 3.652, 17.278], [2.645, 6.18, 21.667], [2.603, 6.459, 19.484], [2.703, 3.692, 19.266], [9.647, 0.928, 21.668], [1.078, 9.205, 17.498], [7.895, 7.587, 21.178], [7.926, 6.173, 17.704], [4.395, 3.596, 22.767], [4.387, 2.34, 21.184], [6.146, 7.553, 23.13], [2.645, 0.931, 21.669], [8.346, 4.97, 14.751], [6.148, 6.179, 21.662], [4.395, 8.846, 22.765], [2.648, 4.746, 23.197], [0.991, 1.192, 17.587], [9.436, 9.76, 15.81], [0.892, 7.586, 21.181], [7.828, 7.706, 19.05], [2.668, -0.113, 17.966], [4.439, 2.591, 18.994], [6.149, 4.745, 23.191], [0.894, 2.337, 21.186], [7.4, 8.684, 17.239], [6.084, -0.141, 17.708], [6.147, 0.929, 21.667], [9.646, 2.301, 23.139], [2.643, 7.553, 23.137], [6.146, 9.993, 23.194], [2.647, 9.995, 23.195], [4.395, -0.186, 21.375], [7.895, 2.337, 21.183], [6.244, 3.684, 19.036], [9.694, 5.124, 17.999], [7.926, 2.424, 19.028], [0.922, 2.587, 19.078], [4.389, 7.862, 19.123], [4.374, 6.476, 17.656], [9.527, 8.924, 18.985], [0.896, 8.842, 22.766], [7.896, 8.841, 22.764], [9.647, 9.992, 23.195], [0.787, 6.436, 17.628], [2.67, 8.999, 19.421], [6.103, 6.438, 19.49], [9.852, -0.054, 17.694], [9.645, 6.463, 19.57], [7.897, -0.188, 21.377], [2.562, 5.177, 17.786], [6.021, 5.245, 17.68], [9.645, 7.55, 23.133], [0.885, 7.828, 19.045], [0.867, 3.953, 17.566], [7.898, 3.595, 22.764], [6.1, 1.184, 19.439], [9.645, 4.744, 23.193], [4.367, 1.202, 17.419], [0.897, 3.594, 22.77], [2.708, 1.188, 19.522], [6.145, 2.304, 23.135], [6.564, 2.633, 15.02], [0.897, -0.19, 21.376], [0.898, 5.059, 21.377], [2.645, 2.304, 23.14], [9.648, 6.178, 21.664], [4.387, 7.589, 21.181], [9.701, 1.179, 19.482], [4.395, 5.063, 21.376], [7.926, 0.897, 17.635], [4.296, 9.15, 17.405], [4.292, 2.59, 15.346], [6.505, 5.673, 12.93], [4.921, 4.24, 12.141], [7.786, 9.034, 15.499], [5.677, 7.563, 11.736], [4.352, 3.908, 17.346], [4.208, 7.487, 15.585], [0.581, 9.888, 14.185], [6.021, 5.716, 15.664], [2.296, 8.486, 14.367], [8.129, 3.309, 15.442], [6.406, -0.289, 15.5], [9.606, 3.702, 19.403], [6.891, 0.865, 13.514], [9.487, 2.21, 14.922], [7.51, 7.536, 14.502], [6.124, 9.006, 19.28], [5.407, 2.016, 12.322]]}, "run_times": ["melt and quench of 2 cells with the learned potential PET-MAD, 64 runs (162 atoms): 3,599 to 6,695 s each on 4 vCPUs (AMD EPYC, Intel Xeon).", "r²SCAN relaxation, 128 runs (162 atoms): 122 to 796 s each on 16 vCPUs (AMD EPYC, Intel Xeon).", "HSE06 single point, 4 runs (162 atoms): 448 to 781 s each on 16 vCPUs (AMD EPYC, Intel Xeon)."]}